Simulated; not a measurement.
{"formula": "AgPtTeO6", "space_group": "C2/c", "property": "lattice thermal conductivity", "of": {"temperature_K": 300}, "method": {"name": "the phonons' Boltzmann equation with three-phonon, four-phonon and isotope scattering but none by spins, and wave-like tunnelling between branches, on forces from r²SCAN", "program": "The DFT code, phono3py 4.13 and FourPhonon 1.3, with our own scripts for the force constants", "known_error": "In our test of r²SCAN near 300 K on 44 crystals that are bonded in three dimensions, it lay typically 13% above single crystals' measured values and 50% above polycrystals', and one in ten was off by a factor of 2. None of those was a metal or a magnet, or held hydrogen."}, "notes": ["The crystal is taken as perfectly ordered, and any mixing of its elements on one kind of site, as in a solid solution, would usually lower the conductivity, and greatly if their masses differ widely.", "The conductivity is a mean over directions, for the perfect lattice as it is at 0 K, whether or not that survives to this temperature.", "The force constants were fitted to the forces in 78 randomly displaced supercells, without the long-range forces of Born charges, for which the crystal's gap in r²SCAN is too narrow.", "The forces are those of the antiferromagnetic state that was calculated, at 0 K. Heat that the spins carry is left out, and so is their scattering of phonons. That scattering would lower the lattice's part, above all where the spins are disordered. In our test at 300 K, MnF₂, MnO and MnTe, and NiO and Fe₂O₃ with a U, came out at 0.7 to 1.4 times their measured conductivities, but Cr₂O₃ at 3.4 times.", "The strongest bonds set the cubic forces' share, which says little of a loosely held atom.", "The carriers' medians are weighted by the heat that each mode carries, and that of the free path needn't be the product of the other two. These medians follow whichever modes still carry the heat, so more scattering can raise them.", "The carriers' speed along a direction is only its part that way, and the figures that name no direction are of the mean.", "Branches are counted from the lowest at each wavevector.", "The phonons' mesh has 350 wavevectors, and a listed mode's share of the heat is that of all its equivalent wavevectors together. The modes nearest Γ also stand for the longer waves that the mesh misses, so their shares, and those of the lowest frequencies, depend on the mesh.", "Tunnelling between branches is in the conductivity, and is left out of the shares of the heat and of the medians.", "The heat capacity and the diffusivity too are the vibrations' alone.", "Wavevectors q are in the reciprocal axes of the conventional cell.", "The values leave out spin–orbit coupling.", "The remaining notes are on the crystal's structure and ground state.", "r²SCAN can choose the wrong magnetic order, or give one to a crystal that really has none."], "caution": "The crystal's structure or ground state is in some doubt; see the notes after the results.", "structure": {"cell": {"a": 5.298, "b": 8.891, "c": 9.653, "beta": 95.99}, "sites": [["Ag", "4a", 0, 0, 0], ["Pt", "4e", 0, 0.3301, 0.25], ["Te", "4e", 0, 0.6638, 0.25], ["O", "8f", 0.118, 0.4991, 0.6407], ["O", "8f", 0.1608, 0.1855, 0.6392], ["O", "8f", 0.1728, 0.1797, 0.1353]], "relaxed_in": "r²SCAN", "starting_structure": "a calculated one from the Alexandria database"}, "values": {"conductivity_W_per_m_K": 9.4, "conductivity_by_axis_W_per_m_K": {"a": 13, "b": 12, "c": 3.5}, "isotopically_pure_conductivity_W_per_m_K": 9.5, "conductivity_in_100_nm_grains_W_per_m_K": 6.1, "conductivity_by_axis_within_one_100_nm_grain_W_per_m_K": {"a": 8.4, "b": 7.4, "c": 2.4}, "frequency_below_which_heat_is_carried_in_100_nm_grains_cm-1": {"50%": 72, "90%": 170}, "percent_of_heat_by_the_lowest_three_branches_in_100_nm_grains": 47, "lattice_thermal_diffusivity_mm2_per_s": 3.8, "isochoric_heat_capacity_MJ_per_m3_K": 2.47, "heat_carriers": {"median_free_path_nm": 42, "median_speed_km_per_s": 2.4, "median_lifetime_ps": 16, "percent_of_heat_capacity_that_carries_half_the_heat": 2.0}, "heat_carriers_along_the_best_direction": {"median_speed_km_per_s": 2.1, "median_lifetime_ps": 16, "percent_of_heat_capacity_that_carries_half_the_heat": 1.3}, "heat_carriers_along_the_worst_direction": {"median_speed_km_per_s": 1.2, "median_lifetime_ps": 20, "percent_of_heat_capacity_that_carries_half_the_heat": 0.7}, "frequency_below_which_heat_is_carried_cm-1": {"50%": 65, "90%": 153}, "percent_of_heat_by_frequency_cm-1": {"0 to 25": 5, "25 to 50": 25, "50 to 75": 35, "75 to 100": 13, "100 to 125": 7, "125 to 150": 3, "150 to 175": 4, "175 to 200": 1, "200 to 225": 2, "over 225": 3}, "percent_of_heat_by_branch": {"1": 16, "2": 25, "3": 15, "4": 13, "5": 7, "6": 4, "7 to 54": 21}, "modes_that_carry_the_most_heat": [{"branch": 3, "at": "q = (0, 1/5, 0)", "equivalent_wavevectors": 2, "frequency_cm-1": 45, "speed_km_per_s": 5.9, "lifetime_ps": 56, "percent_of_heat": 4.0}, {"branch": 2, "at": "q = (1/7, 1/5, 0)", "equivalent_wavevectors": 4, "frequency_cm-1": 35, "speed_km_per_s": 2.9, "lifetime_ps": 75, "percent_of_heat": 2.4}, {"branch": 4, "at": "q = (1/7, 1/5, 0)", "equivalent_wavevectors": 4, "frequency_cm-1": 66, "speed_km_per_s": 5.2, "lifetime_ps": 23, "percent_of_heat": 2.4}, {"branch": 2, "at": "q = (1/7, 0, 0)", "equivalent_wavevectors": 2, "frequency_cm-1": 25, "speed_km_per_s": 2.8, "lifetime_ps": 110, "percent_of_heat": 2.2}, {"branch": 2, "at": "q = (0, 1/5, 0)", "equivalent_wavevectors": 2, "frequency_cm-1": 21, "speed_km_per_s": 2.7, "lifetime_ps": 140, "percent_of_heat": 2.1}, {"branch": 4, "at": "q = (1/7, 1/5, −1/5)", "equivalent_wavevectors": 4, "frequency_cm-1": 66, "speed_km_per_s": 4.5, "lifetime_ps": 24, "percent_of_heat": 1.7}, {"branch": 3, "at": "q = (0, 0, 1/5)", "equivalent_wavevectors": 2, "frequency_cm-1": 26, "speed_km_per_s": 3.8, "lifetime_ps": 56, "percent_of_heat": 1.4}, {"branch": 2, "at": "q = (1/7, 0, −1/5)", "equivalent_wavevectors": 2, "frequency_cm-1": 27, "speed_km_per_s": 2.6, "lifetime_ps": 97, "percent_of_heat": 1.4}], "heat_capacity_weighted_anharmonic_linewidth_percent_of_frequency": 0.94, "cubic_forces_at_classical_thermal_displacements_percent_of_harmonic": 14, "four_phonon_percent_of_heat_carrying_phonons_scattering": 8, "tunnelling_percent_of_conductivity": 2}, "ground_state": {"method": "r²SCAN", "program": "dft", "energy_above_hull_meV_per_atom": 0, "magnetic_order": "antiferromagnetic"}, "notes_on_the_results": {"notes": ["The conductivity would be 10% higher without four-phonon scattering, and 3% lower in the relaxation-time approximation.", "Our own correction for the longest sound waves, which phono3py's mesh samples poorly, gives 11% of the conductivity.", "The grains' walls are taken to scatter every phonon. The conductivity in grains includes 0.21 W/(m K) of tunnelling, which was calculated again with the walls' scattering added to the modes' widths. The values by axis within one grain include tunnelling.", "By the fitted force constants, the lowest optical mode at Γ is 47 cm⁻¹, moving the atoms mostly along a, with 48% of its kinetic energy on Pt, 30% on Te and 22% on O; and the lowest mode of the waves that double the cell, at q = (0, 0, 1/2), is 25 cm⁻¹, with 40% of its kinetic energy on Pt, 27% on Te, 19% on O and 14% on Ag. Under 40 cm⁻¹ the fit can be off by tens of cm⁻¹, and can hide a weak instability. A mode can be low because its atoms are heavy, so these shares needn't show which atom is held most loosely.", "A separate calculation of its harmonic spectrum, by frozen waves, found no imaginary mode at its own wavevectors.", "The remaining notes are on the crystal's structure and ground state.", "The crystal's relaxation began in space group P-31c with 18 atoms in the primitive cell, and didn't keep that symmetry.", "Without a U, the gap in r²SCAN of a compound with moments on an open d shell can be several times too narrow."]}, "run_times": {"this_property": ["Drawing of randomly displaced supercells: 2 s on 4 vCPUs (AMD EPYC).", "r²SCAN single point, 82 runs (spin-polarised): from 33 s (54 atoms, 30 k-points) to 4.7 min (90 atoms, 48 k-points) on 16 vCPUs (AMD EPYC), summing to 2.1 h.", "phono3py and FourPhonon, phonon Boltzmann transport with three-phonon scattering and randomly sampled four-phonon processes, after a fit of force constants to given forces (18 atoms, 350 three-phonon q-points): 5.7 min on 16 vCPUs (AMD EPYC).", "Together these used 36 vCPU-hours."]}}